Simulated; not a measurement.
{"formula": "KPbVO4", "space_group": "Pnma", "property": "Bader charges", "method": {"name": "r²SCAN, with Bader's analysis of the density", "program": "our DFT code", "known_error": "In our tests on over 100 crystals, our DFT code's and VASP's mean charges of an element differed by 0.01 e in the median, and by about 0.3 e at most, in perchlorates, where our DFT code's match a calculation with all the electrons."}, "notes": ["Sites are numbered by element in the order of the structure's list, and are given only where an element's atoms differ by 0.05 e or more.", "A Bader charge is not an oxidation state: in a salt it's usually smaller, and in an alloy it also counts how the atoms share the space.", "Our own script averages the atoms' charges, and gives any maximum of the density on a bond between two like atoms of a non-metal or metalloid to those atoms.", "The values leave out spin–orbit coupling.", "The remaining notes are on the crystal's structure and ground state.", "In a chromate or an alkali metal's vanadate, the gap in r²SCAN can be too wide, as four were by 15 to 23% in our tests.", "With spin–orbit coupling a gap in r²SCAN is usually too narrow, so it needn't be nearer the real one than the gap without."], "values": {"mean_charges_e": {"K": 0.86, "Pb": 1.47, "V": 2.21, "O": -1.14}, "charges_of_unlike_sites_e": {"O1": -1.08, "O2": -1.17, "O3": -1.14}, "mean_basin_volumes_Å3": {"K": 18.5, "Pb": 22.3, "V": 7.5, "O": 16.1}}, "structure": {"cell": {"a": 7.733, "b": 5.769, "c": 10.105}, "sites": [["K", "4c", 0.1839, 0.25, 0.0951], ["Pb", "4c", 0.0114, 0.25, 0.7178], ["V", "4c", 0.2502, 0.25, 0.4222], ["O", "4c", 0.0386, 0.25, 0.3859], ["O", "4c", 0.2764, 0.25, 0.5936], ["O", "8d", 0.1538, 0.5066, 0.8581]], "relaxed_in": "r²SCAN", "starting_structure": "a calculated one from the Materials Project"}, "ground_state": {"method": "r²SCAN", "program": "our DFT code", "energy_above_hull_meV_per_atom": 0, "magnetic_order": "none"}, "run_times": {"this_property": ["Our DFT code, r²SCAN single point with Bader charges (28 atoms, 90 k-points): 19 s on 16 vCPUs (AMD EPYC)."]}}